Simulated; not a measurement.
{"formula": "Hg5Te4Se", "space_group": "R3m", "property": "orbital make-up of the electronic states", "method": {"name": "r²SCAN+rVV10, with Löwdin's projections of the states", "program": "our DFT code", "known_error": "In our tests on 61 crystals, our DFT code and VASP agreed within 0.05 eV on a centre and 1 point on a share nine times in ten, but another choice of orbitals often changes a share by 10 to 60% of itself, and typically moves a centre by 0.1 eV, or by 0.3 for an early metal's d and 0.7 for a metal's p."}, "notes": ["Our DFT code projects the states on free atoms' orbitals, made orthogonal by Löwdin's method, and our own script averages over energy, so counts and shares are approximate.", "A shell's centre is the mean energy of the middle 80% of its filled states, over all its element's atoms, and its marks are the means around their 10% and 90% points. Its count includes its share of the bonds, so a formally empty shell has one too.", "Energies are from the Fermi level, and states are counted down to −17 eV. A shell may have gaps between its marks, so its centre is a mean and needn't be a level. Weight in a distant band can pull a mark far out, and the centre too.", "Densities of states are of both spins, and are converged to about 5%, except beside narrow peaks and in dips. Those at the Fermi level are averaged over about 0.1 eV, so beside a steep edge they take in its tail.", "The rest of the states lies in shells that aren't named, such as most elements' outer s, or in no orbital, as between the atoms. Most metals' empty p shells aren't projected on, so their neighbours' counts and shares take in part of that weight.", "These states are calculated without spin–orbit coupling, which would split Hg 5d, Se 4p and Te 5p."], "caution": "The crystal's structure or ground state is in some doubt; see the notes after the results.", "values": {"filled_shells": {"Hg 5d": {"electrons_per_atom": 10.0, "centre_eV": -7.08, "lower_mark_eV": -7.4, "upper_mark_eV": -6.2}, "Te 5s": {"electrons_per_atom": 1.9, "centre_eV": -11.38, "lower_mark_eV": -11.9, "upper_mark_eV": -6.9}, "Te 5p": {"electrons_per_atom": 4.8, "centre_eV": -2.52, "lower_mark_eV": -6.3, "upper_mark_eV": -0.9}, "Se 4p": {"electrons_per_atom": 4.9, "centre_eV": -2.81, "lower_mark_eV": -6.4, "upper_mark_eV": -1.2}}, "states_at_the_fermi_level_per_eV_per_atom": 0.013, "mean_states_per_eV_per_atom_in_ranges_from_the_fermi_level": {"−1.5 to 0 eV": 0.5, "−0.3 to 0 eV": 0.1, "0 to 0.3 eV": 0.008, "0 to 1.5 eV": 0.092}, "shares_at_the_fermi_level_percent": {"Te 5p": 83, "Hg 5d": 9, "Se 4p": 4, "the rest": 3}, "states_at_the_fermi_level_per_eV_per_atom_of_its_element": {"Hg 5d": 0.002, "Te 5s": 0.0, "Te 5p": 0.028, "Se 4p": 0.006}}, "structure": {"cell": {"a": 4.564, "c": 55.823}, "sites": [["Hg", "3a", 0, 0, 0], ["Hg", "3a", 0, 0, 0.1968], ["Hg", "3a", 0, 0, 0.3942], ["Hg", "3a", 0, 0, 0.5983], ["Hg", "3a", 0, 0, 0.7953], ["Te", "3a", 0, 0, 0.1464], ["Te", "3a", 0, 0, 0.5478], ["Te", "3a", 0, 0, 0.7449], ["Te", "3a", 0, 0, 0.9492], ["Se", "3a", 0, 0, 0.3464]], "relaxed_in": "r²SCAN+rVV10", "starting_structure": "a calculated one from the Alexandria database"}, "ground_state": {"method": "r²SCAN+rVV10", "program": "our DFT code", "energy_above_hull_meV_per_atom": 14, "magnetic_order": "none"}, "notes_on_the_results": {"notes": ["Within 1.5 eV of the Fermi level the density of states, per eV and atom and averaged over about 0.1 eV, is highest (0.92) at −1.40 eV. It stays above half of that from −2.93 to −0.73 eV. Within 1.5 eV of the Fermi level it is lowest (0.008) at +0.10 eV.", "The remaining notes are on the crystal's structure and ground state.", "The ground state's bands, in r²SCAN+rVV10, touch or overlap only slightly, and that functional can close a real gap."]}, "run_times": {"this_property": ["Our DFT code, r²SCAN+rVV10 single point with density of states (10 atoms, 9×9×9 k-mesh, 17×17×17 k-mesh for the density of states): 2.2 min on 16 vCPUs (AMD EPYC)."]}}